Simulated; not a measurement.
{"material": "amorphous Ti₄₅B₃₂Ta₂₃", "nominal_atomic_percent": {"B": 32.0, "Ta": 23.0, "Ti": 45.0}, "how_its_cells_were_made": "The learned potential PET-MAD-S 1.6 cooled 6 melts of about 100 atoms (starting temperature 4100 to 4500 K) at 110 to 120 K/ps, with its pressure corrected to DFT's, to 45% of their starting temperature, and then to 300 K in a few ps. VASP, in r²SCAN at one k-point, without spin, then relaxed each glass's atoms and volume at 0 K. So fast a quench leaves more disorder than a real glass has, and the composition may really crystallise or unmix.", "cell": "Number 4 of 5. One cell's values scatter about the glass's.", "atoms_in_the_cell": {"B": 33, "Ta": 23, "Ti": 46}, "structure": {"method": "A learned potential's quench, relaxed in r²SCAN by VASP.", "cubic_cell_side_angstrom": 11.187, "positions_angstrom": {"B": [[8.87, 1.36, 4.99], [1.34, 2.29, 6.21], [5.18, 3.48, 8.74], [9.35, 2.9, 8.3], [4.53, 6.82, 10.31], [5.86, 2.03, 8.26], [1.04, 9.64, 0.93], [9.89, 7.02, 3.11], [2.93, 0.39, 9.39], [8.37, 11.08, 0.78], [3.29, 7.09, 4.64], [4.11, 10.33, 9.87], [8.83, 7.89, 2.05], [2.49, 7.19, 6.27], [9.07, 4.33, 1.59], [1.48, 10.53, 5.3], [9.4, 8.73, 6.21], [9.86, 7.57, 7.56], [8.06, 4.93, 0.36], [0.93, 1.0, 5.13], [3.01, 6.22, 10.76], [0.61, 7.9, 0.86], [6.82, 6.78, 4.85], [1.5, 1.64, 1.82], [2.36, 4.46, 8.4], [3.97, 3.06, 4.32], [5.31, 10.91, 5.17], [4.04, 4.57, 7.92], [0.3, 6.99, 2.36], [7.05, 9.71, 8.06], [1.1, 9.19, 4.32], [1.37, 1.24, 9.07], [6.54, 10.23, 4.01]], "Ta": [[8.5, 2.17, 0.69], [5.73, 4.62, 3.85], [7.56, 7.58, 7.02], [7.79, 6.02, 2.7], [3.2, 5.2, 3.41], [7.2, 9.28, 1.71], [6.25, 0.8, 1.57], [2.43, 8.28, 2.48], [4.89, 1.53, 10.35], [0.58, 8.64, 6.67], [5.17, 3.33, 6.34], [1.6, 2.96, 3.8], [10.66, 9.13, 2.6], [9.6, 6.44, 5.41], [10.38, 10.46, 5.01], [5.23, 7.7, 3.4], [4.55, 6.07, 1.33], [0.48, 3.2, 8.2], [8.3, 3.19, 3.54], [9.83, 4.2, 10.27], [7.7, 10.74, 6.04], [3.26, 2.32, 8.07], [1.97, 2.29, 10.85]], "Ti": [[4.47, 10.5, 3.05], [1.69, 11.05, 3.16], [9.77, 9.35, 0.02], [5.91, 5.72, 8.58], [8.17, 8.58, 4.21], [9.14, 5.31, 7.96], [0.57, 5.94, 7.34], [7.75, 2.4, 6.72], [10.43, 3.65, 5.76], [0.87, 10.32, 9.78], [7.76, 0.78, 8.71], [3.09, 6.57, 8.48], [10.16, 1.14, 7.01], [2.92, 9.3, 8.09], [5.09, 11.18, 7.59], [7.46, 4.85, 5.88], [6.73, 10.36, 10.36], [2.61, 8.36, 10.79], [10.3, 1.28, 9.86], [8.46, 0.11, 3.11], [9.94, 6.48, 0.78], [1.48, 0.17, 7.27], [8.19, 7.95, 9.57], [1.05, 6.83, 4.49], [11.18, 7.68, 9.52], [2.91, 11.05, 0.64], [10.62, 1.67, 3.41], [11.16, 3.3, 1.22], [6.03, 1.61, 4.2], [4.8, 6.25, 6.17], [5.67, 8.85, 5.9], [3.98, 4.37, 10.32], [10.92, 0.41, 1.04], [1.12, 5.25, 10.11], [6.34, 3.74, 1.27], [4.87, 8.95, 0.52], [3.2, 9.21, 5.25], [3.74, 2.33, 2.09], [5.27, 8.42, 8.84], [6.72, 6.74, 0.05], [9.52, 9.79, 8.23], [1.69, 5.6, 1.34], [10.66, 4.89, 3.23], [3.33, 1.1, 5.31], [7.28, 3.53, 9.51], [2.53, 4.32, 6.1]]}}, "density": {"method": "The volume that VASP's r²SCAN gave after the learned potential's quench.", "known_error": "Against 31 measured amorphous metals it was 3% high on average, and its root-mean-square error in a change was 9%.", "g_per_cm3": 7.97}, "resistivity": {"method": "Calculated by the Kubo–Greenwood formula, in r²SCAN without spin, by our plane-wave PAW DFT code, at 500 eV on a shifted 3×3×3 mesh. The formula's delta function is broadened to a half-width of 0.1 eV at 1/e of its height. The conductivity is averaged over the axes. The structure is VASP's relaxed one, with no thermal motion, so the temperature enters only by the Fermi function. Spin–orbit coupling, localisation beyond the cell, and a real sample's impurities, voids and surfaces are left out.", "known_error": "It narrowly missed our bar on 93 measured amorphous metals with under 40% of Mn, Fe and Co. It was about 10% low on average, and the root-mean-square error of the logarithm was 26% (32% among films), against 53% for one constant. By a split made afterwards, the 71 that are based on transition metals give 21% against 28%, with 83% of clearly different pairs in the right order, where our bar is 85%. All ten that measure over 300 µΩ cm came out at 0.4 to 0.7 of that. Only one of the 93 held nitrogen, and none was a boride or phosphide of an early transition metal.", "at_300_k_microohm_cm": 187.0, "at_other_broadenings_microohm_cm": {"0.05 eV": 200.0, "0.2 eV": 179.0, "0.4 eV": 175.0}, "notes_on_the_results": {"cautions": ["Among the checked alloys that were calculated at 100 to 200 µΩ cm, one constant did as well as this method (22%), so a small difference from another such alloy may not be real."]}}, "density_of_states": {"method": "Our sums over the same levels, in r²SCAN without spin, by our plane-wave PAW DFT code, each broadened by exp(−x²/s²) with s = 0.15 eV, and counting both spins.", "known_error": "It wasn't checked against measurements. A measured Sommerfeld coefficient is larger than the bare one, by the electrons' coupling to vibrations and spins.", "at_the_fermi_level_per_ev_and_atom": 0.72}, "run_times": ["r²SCAN ground state and Kubo–Greenwood sums in our DFT code (102 atoms): 182 s on 16 vCPUs (AMD EPYC)."]}